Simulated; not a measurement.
{"material": "amorphous Si₉₂Al₈ oxynitride with 90% N", "family": "silicate glasses and oxynitrides", "design": {"base": "Si", "second": "Al", "second_percent": 8, "third": null, "third_percent": 0, "fourth": null, "fourth_percent": 0, "nitrogen": 90}, "nominal_atomic_percent": {"Al": 3.4, "N": 51.73, "O": 5.75, "Si": 39.12}, "method": "One cell of this glass, which learned potentials quenched from the melt and DFT then relaxed. One cell's values scatter about the glass's. Springs kept the hot anions from pairing. So fast a quench leaves more disorder than a real glass has, and the composition may really crystallise or unmix. VASP then calculated the cells in r²SCAN+rVV10 at one k-point, without spin. A cell counts as relaxed if no force is over 0.15 eV/Å. A learned potential proposes how the ions follow a strain or a field, and directions in which it slides are pinned. That can leave one cell's modulus a fifth too high. The moduli are Voigt's averages, an upper bound. Neighbours are counted within 1.32 times the cation's usual distance to its three nearest anions, and their means are over the cations. The mean bond length averages each kind of bond's median. The formation energy is from the elements' crystals and molecules, whose runs had their own cutoff and k-meshes, with no correction. The electrons' responses are plain r²SCAN's. The spectrum is of independent electrons on a finer mesh, with the empty bands raised by HSE06's shift. Tauc's line is fitted where α is 30,000 to 200,000 per cm, and no gap is given where it ends well below the cells' lowest transitions. The index is at 633 nm, from ε∞ in a finite field, with that spectrum's dispersion.", "check_against_measurements": {"summary": "Against measurements on dense films and bulk glasses of oxides and oxynitrides, this method's mean error, and its root-mean-square error in a change, were: density 1% low and 5% (45 cases); Young's modulus 18% low and 21% (29 cases); index 1% high and 3% (34 cases); dielectric constant κ 3% low and 37% (76 cases); Tauc gap 13% low and 23% (31 cases, and 1 with no value). Over amorphous materials of all sorts, they were 1% high and 2% for 50 bond lengths, and 1% high and 13% for 53 coordination numbers. No formation energy or thermal conductivity was compared.", "properties": {"density": {"bar": "met", "least_change_taken_as_resolved": "12%"}, "Young's modulus": {"bar": "missed, with an error in a change of 21% (23% among films), against a bar of 11% and 64% for predicting no change", "least_change_taken_as_resolved": "26%"}, "refractive index": {"bar": "missed, with an error in a change of 4.1% among films, against a bar of 3.5% and 19% for predicting no change", "least_change_taken_as_resolved": "7%"}, "dielectric constant κ": {"bar": "missed, with an error in a change of 37% (45% among films), against a bar of 15% and 90% for predicting no change", "least_change_taken_as_resolved": "45%"}, "Tauc gap": {"bar": "missed, with an error in a change of 23%, against a bar of 9% and 39% for predicting no change", "least_change_taken_as_resolved": "26%"}, "mean bond length": {"bar": "missed, with an error in a change of 2.7% among films, against a bar of 2% and 22% for predicting no change", "least_change_taken_as_resolved": "4%"}, "mean coordination number": {"bar": "missed, with an error in a change of 13% (15% among films), against a bar of 10% and 69% for predicting no change", "least_change_taken_as_resolved": "17%"}}}, "atoms_in_the_cell": {"Al": 3, "N": 51, "O": 6, "Si": 39}, "density_g_per_cm3": 2.886, "youngs_modulus_gpa": 227.298, "mean_coordination": 4.048, "mean_bond_length_angstrom": 1.735, "formation_energy_ev_per_atom": -1.259, "bulk_modulus_gpa": 158.696, "shear_modulus_gpa": 90.105, "failures": [], "structure_from_the_learned_potential": {"cubic_cell_side_angstrom": 10.462, "positions_angstrom": {"Al": [[9.574, 0.271, 6.916], [4.076, 2.715, 7.629], [9.952, 6.558, 3.741]], "N": [[1.597, 2.438, 10.322], [6.96, 9.496, 0.047], [8.259, 6.36, 6.995], [0.716, 0.901, 4.272], [4.154, 2.037, 5.881], [5.926, 2.754, 7.532], [5.349, 6.311, 3.293], [0.147, 6.482, 2.037], [2.861, 7.053, 1.784], [7.34, 1.797, 10.196], [0.376, 1.206, 1.912], [1.085, 0.469, 6.935], [3.057, 1.976, 3.09], [1.841, 4.297, 1.871], [3.04, 6.626, 8.83], [6.291, 8.234, 7.291], [4.942, 8.589, 1.992], [6.971, 8.509, 3.84], [4.265, 3.19, 0.848], [9.735, 8.471, 3.331], [4.383, 8.542, 5.031], [9.667, 1.944, 6.241], [7.317, 6.916, 1.512], [7.477, 6.803, 9.587], [1.287, 8.853, 8.705], [8.245, 10.287, 8.141], [0.731, 5.112, 7.412], [8.259, 4.068, 8.408], [5.927, 0.051, 6.51], [8.79, 4.313, 5.858], [4.991, 6.056, 0.351], [2.86, 10.091, 2.469], [5.045, 0.805, 0.995], [5.429, 0.314, 3.635], [3.758, 9.023, 10.299], [7.063, 2.11, 5.028], [3.986, 4.09, 3.797], [9.812, 0.313, 10.018], [5.733, 5.544, 8.233], [8.345, 0.403, 3.254], [9.726, 3.146, 0.271], [3.441, 8.847, 7.349], [8.199, 6.097, 3.98], [3.187, 5.95, 5.602], [1.131, 8.904, 0.93], [1.805, 3.234, 5.522], [8.644, 9.542, 5.774], [6.916, 4.095, 0.402], [6.128, 5.053, 5.679], [1.078, 5.41, 10.225], [3.301, 4.156, 8.83]], "O": [[1.575, 8.313, 5.843], [9.402, 8.338, 0.31], [3.743, 1.611, 8.933], [0.589, 5.739, 4.779], [9.263, 2.816, 3.684], [6.514, 2.426, 2.416]], "Si": [[8.166, 3.333, 9.979], [5.289, 9.641, 0.564], [2.969, 8.317, 8.974], [0.817, 3.872, 0.457], [9.793, 1.337, 3.256], [6.03, 2.45, 0.832], [1.86, 5.348, 8.728], [3.08, 7.66, 5.73], [8.481, 9.334, 4.095], [3.235, 2.707, 9.985], [6.933, 6.83, 7.992], [7.008, 6.927, 3.174], [5.841, 1.72, 6.158], [6.589, 4.261, 7.471], [8.647, 2.79, 5.226], [1.592, 5.95, 1.42], [10.339, 8.114, 1.814], [7.356, 9.583, 6.901], [7.752, 7.995, 0.261], [0.251, 9.308, 10.0], [5.387, 9.054, 3.673], [1.704, 0.818, 2.9], [4.751, 5.373, 4.653], [1.545, 4.983, 5.787], [4.562, 6.86, 1.821], [3.288, 2.802, 4.697], [7.986, 0.298, 9.727], [4.218, 0.722, 2.489], [9.328, 4.946, 7.362], [7.745, 5.587, 5.482], [3.349, 3.565, 2.259], [0.816, 1.736, 5.779], [0.119, 1.622, 0.296], [1.717, 9.43, 7.092], [4.982, 9.122, 6.587], [6.711, 5.753, 0.33], [6.875, 1.298, 3.52], [4.364, 5.596, 9.245], [2.809, 8.772, 1.351]]}}, "structure_relaxed_by_dft": {"cubic_cell_side_angstrom": 10.456, "positions_angstrom": {"Al": [[9.568, 0.26, 6.915], [4.081, 2.703, 7.634], [9.947, 6.554, 3.732]], "N": [[1.597, 2.441, 10.319], [6.956, 9.494, 0.048], [8.245, 6.349, 6.99], [0.72, 0.909, 4.27], [4.145, 2.037, 5.884], [5.925, 2.755, 7.528], [5.353, 6.31, 3.293], [0.149, 6.476, 2.033], [2.866, 7.046, 1.795], [7.34, 1.798, 10.19], [0.375, 1.191, 1.905], [1.069, 0.455, 6.932], [3.051, 1.978, 3.086], [1.839, 4.292, 1.883], [3.043, 6.621, 8.818], [6.273, 8.228, 7.281], [4.927, 8.596, 1.99], [6.961, 8.501, 3.842], [4.268, 3.195, 0.851], [9.716, 8.457, 3.328], [4.363, 8.551, 5.023], [9.655, 1.936, 6.241], [7.308, 6.92, 1.506], [7.473, 6.808, 9.576], [1.273, 8.824, 8.694], [8.246, 10.257, 8.14], [0.732, 5.105, 7.409], [8.255, 4.073, 8.41], [5.918, 0.052, 6.509], [8.789, 4.308, 5.852], [4.988, 6.06, 0.346], [2.86, 10.089, 2.473], [5.043, 0.811, 0.994], [5.428, 0.324, 3.634], [3.75, 9.021, 10.294], [7.056, 2.117, 5.025], [3.999, 4.08, 3.799], [9.812, 0.311, 10.002], [5.726, 5.542, 8.225], [8.333, 0.401, 3.247], [9.721, 3.142, 0.269], [3.431, 8.863, 7.355], [8.199, 6.085, 3.964], [3.186, 5.942, 5.588], [1.138, 8.895, 0.929], [1.795, 3.233, 5.512], [8.634, 9.54, 5.77], [6.91, 4.094, 0.396], [6.133, 5.053, 5.679], [1.089, 5.408, 10.226], [3.306, 4.15, 8.824]], "O": [[1.57, 8.303, 5.832], [9.397, 8.341, 0.318], [3.747, 1.597, 8.935], [0.587, 5.749, 4.779], [9.266, 2.808, 3.68], [6.518, 2.433, 2.412]], "Si": [[8.163, 3.334, 9.974], [5.281, 9.642, 0.558], [2.96, 8.31, 8.972], [0.815, 3.873, 0.468], [9.789, 1.326, 3.252], [6.029, 2.45, 0.83], [1.861, 5.346, 8.725], [3.072, 7.648, 5.71], [8.47, 9.327, 4.091], [3.238, 2.699, 9.987], [6.923, 6.827, 7.983], [7.009, 6.925, 3.171], [5.84, 1.722, 6.154], [6.586, 4.262, 7.456], [8.642, 2.785, 5.223], [1.597, 5.946, 1.43], [10.339, 8.109, 1.817], [7.348, 9.572, 6.896], [7.747, 7.994, 0.258], [0.254, 9.301, 9.997], [5.382, 9.059, 3.672], [1.7, 0.813, 2.9], [4.758, 5.367, 4.651], [1.539, 4.977, 5.781], [4.57, 6.856, 1.822], [3.282, 2.802, 4.702], [7.983, 0.3, 9.72], [4.219, 0.728, 2.488], [9.323, 4.942, 7.36], [7.749, 5.583, 5.468], [3.349, 3.568, 2.261], [0.811, 1.734, 5.785], [0.119, 1.622, 0.291], [1.706, 9.413, 7.09], [4.967, 9.123, 6.583], [6.706, 5.753, 0.322], [6.871, 1.308, 3.518], [4.366, 5.592, 9.238], [2.818, 8.765, 1.361]]}}, "run_times": ["melt and quench on the learned potential PET-MAD-S 1.6 (with VASP's single points, to correct its pressure), 6 runs (99 to 101 atoms): 4,069 to 7,776 s each on 4 vCPUs (AMD EPYC, Intel Xeon).", "r²SCAN+rVV10 relaxation in VASP, 6 runs (99 to 101 atoms): 226 to 333 s each on 16 vCPUs (AMD EPYC, Intel Xeon).", "r²SCAN response to a field in VASP, 4 runs (99 to 101 atoms): 756 to 1,053 s each on 16 vCPUs (AMD EPYC, Intel Xeon).", "r²SCAN+rVV10 force constants in VASP, 4 runs (99 to 101 atoms): 404 to 623 s each on 16 vCPUs (AMD EPYC, Intel Xeon).", "r²SCAN+rVV10 elastic constants in VASP, 6 runs (99 to 101 atoms): 614 to 1,140 s each on 16 vCPUs (AMD EPYC).", "HSE06 levels in VASP, 4 runs (99 to 101 atoms): 87 to 235 s each on 16 vCPUs (AMD EPYC).", "r²SCAN optical spectrum in VASP, 4 runs (99 to 101 atoms): 284 to 1,011 s each on 16 vCPUs (AMD EPYC)."]}